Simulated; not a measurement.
{"formula": "Sr2FeReO6", "space_group": "I4/m", "property": "surface energy and work function", "of": {"face": "(1 0 0)", "termination": "half a plane of O, with half a plane of O at 0.33 Å and Sr2FeReO2 at 1.52 Å beneath it as cut"}, "method": {"name": "r²SCAN on a slab", "program": "dft", "known_error": "In our r²SCAN tests on four faces of Fe and Ni, work functions were 0.25 to 1.0 eV too low, and Fe's mean surface energy matched measurement; other magnets' are untested."}, "notes": ["The slab was started in the crystal's magnetic order, and no other was tried at the face.", "The surface stress is rough: in our test on one face of a metal, it went from 0.8 to 1.9 N/m with the mesh and the thickness.", "The moments are sizes, for each element's outermost atoms, however deep those lie. Each is within a sphere whose radius is about 0.4 of its atom's shortest bond, so a change in that bond at the face changes the value by that alone.", "The cut isn't flat, but goes round some atoms.", "The cut breaks 27.3 Sr–O (2.63 to 2.96 Å) and 9.1 Fe–O (2.02 Å) bonds per nm², for the two new faces together.", "The slab's atoms weren't shaken in DFT, so any distortion that orders the orbitals at the face may have been missed. In our tests with a U on six faces whose ions have a choice of orbitals, shaking lowered two surface energies, by 12 and 23%.", "The slab is bare and stoichiometric. A learned potential (PET-OMat) chose its cut and starting positions, from which r²SCAN relaxed it. A reconstruction may have been missed, and no other thickness was tried.", "The values leave out spin–orbit coupling.", "The remaining notes are on the crystal's structure and ground state.", "Without a U, r²SCAN can turn an insulating oxide or halide with moments into a metal.", "The magnetic orders were compared without spin–orbit coupling, which is strong on Re, and can change which is lowest.", "r²SCAN can give a metal moments that are too large, or that the real one lacks, and can choose the wrong order."], "caution": "Some of these results are doubtful; see the notes after them.", "values": {"surface_energy_J_per_m2": 1.06, "work_function_eV": 3.78, "tensile_surface_stress_averaged_over_directions_N_per_m": 0.6, "outer_atoms_move_out_from_slab_middle_A": {"O": -0.24}, "moment_within_spheres_of_topmost_atoms_μB": {"Fe": 3.33, "Re": 0.33}, "their_moment_within_spheres_in_the_crystal_μB": {"Fe": 3.73, "Re": 0.68}}, "structure": {"cell": {"a": 5.554, "c": 7.915}, "sites": [["Sr", "4d", 0, 0.5, 0.25], ["Fe", "2a", 0, 0, 0], ["Re", "2b", 0, 0, 0.5], ["O", "4e", 0, 0, 0.2554], ["O", "8h", 0.2255, 0.285, 0]], "relaxed_in": "r²SCAN", "starting_structure": "a calculated one from the Materials Project", "slab": {"atoms": 40, "thickness_A": 11.1, "surface_cell": {"a": 5.55, "b": 7.91, "gamma": 90.0}}}, "ground_state": {"method": "r²SCAN", "program": "dft", "energy_above_hull_meV_per_atom": 0, "magnetic_order": "ferrimagnetic"}, "notes_on_the_results": {"notes": ["In r²SCAN+U (U = 2.5 eV on Fe) the crystal is a metal. Here it's relaxed and cut without the U, which our slabs keep only for closed shells, or for magnets with a clear gap. The slab's d or f electrons may still have settled in other orbitals than the crystal's, which isn't checked directly."]}, "run_times": {"this_property": ["The learned potential PET-OMat, first guess at the structure, which DFT may not use (10 atoms): 12 s on 4 vCPUs (AMD EPYC).", "The learned potential PET-OMat, screening and relaxations of candidate slabs, 3 runs (at most 96 atoms): from 67 s (1 face) to 4.8 min (12 faces) on 16 vCPUs, summing to 7.5 min.", "r²SCAN relaxation in a fixed cell, 5 runs (spin-polarised, cell with vacuum): from 95 s (30 atoms, 49 k-points, 8 steps) to 3.4 min (60 atoms, 28 k-points, 7 steps) on 16 vCPUs (AMD EPYC), summing to 12 min.", "r²SCAN single point, 10 runs (spin-polarised): from 54 s (30 atoms, 100 k-points, cell with vacuum) to 3.5 min (60 atoms, 49 k-points, cell with vacuum) on 16 vCPUs (AMD EPYC), summing to 19 min.", "Together these used 10 vCPU-hours.", "These runs were for 5 cuts of its faces together."]}}